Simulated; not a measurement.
{"formula": "CaPdAl3", "space_group": "I4mm", "property": "orbital make-up of the electronic states", "method": {"name": "r²SCAN, with Löwdin's projections of the states", "program": "our DFT code", "known_error": "In our tests on 61 crystals, our DFT code and VASP agreed within 0.05 eV on a centre and 1 point on a share nine times in ten, but another choice of orbitals often changes a share by 10 to 60% of itself, and typically moves a centre by 0.1 eV, or by 0.3 for an early metal's d and 0.7 for a metal's p."}, "notes": ["Our DFT code projects the states on free atoms' orbitals, made orthogonal by Löwdin's method, and our own script averages over energy, so counts and shares are approximate.", "A shell's centre is the mean energy of the middle 80% of its filled states, over all its element's atoms, and its marks are the means around their 10% and 90% points. Its count includes its share of the bonds, so a formally empty shell has one too.", "Energies are from the Fermi level, and states are counted down to −12 eV, or −17 for Al 3p. A shell may have gaps between its marks, so its centre is a mean and needn't be a level. Weight in a distant band can pull a mark far out, and the centre too.", "Densities of states are of both spins, and are converged to about 5%, except beside narrow peaks and in dips. Those at the Fermi level are averaged over about 0.1 eV, so beside a steep edge they take in its tail.", "The rest of the states lies in shells that aren't named, such as most elements' outer s, or in no orbital, as between the atoms. Most metals' empty p shells aren't projected on, so their neighbours' counts and shares take in part of that weight.", "The empty d shell of Ca is projected on for the shares, and not for the counts.", "The d shell of Ca is wide enough to take in part of the neighbours' states, so its weight at the Fermi level can be too high."], "structure": {"cell": {"a": 4.217, "c": 11.055}, "sites": [["Ca", "2a", 0, 0, 0], ["Pd", "2a", 0, 0, 0.3795], ["Al", "2a", 0, 0, 0.6035], ["Al", "4b", 0, 0.5, 0.2555]], "relaxed_in": "r²SCAN", "starting_structure": "a calculated one from the Open Quantum Materials Database"}, "values": {"filled_shells": {"Pd 4d": {"electrons_per_atom": 9.4, "centre_eV": -3.78, "lower_mark_eV": -4.8, "upper_mark_eV": -2.4}, "Al 3p": {"electrons_per_atom": 2.3, "centre_eV": -2.88, "lower_mark_eV": -6.7, "upper_mark_eV": -0.5}}, "states_at_the_fermi_level_per_eV_per_atom": 0.39, "mean_states_per_eV_per_atom_in_ranges_from_the_fermi_level": {"−1.5 to 0 eV": 0.44, "−0.3 to 0 eV": 0.42, "0 to 0.3 eV": 0.37, "0 to 1.5 eV": 0.32}, "shares_at_the_fermi_level_percent": {"Al 3p": 58, "Ca 3d": 18, "Pd 4d": 9, "the rest": 15}, "states_at_the_fermi_level_per_eV_per_atom_of_its_element": {"Ca 3d": 0.36, "Pd 4d": 0.17, "Al 3p": 0.38}}, "ground_state": {"method": "r²SCAN", "program": "our DFT code", "energy_above_hull_meV_per_atom": 64, "magnetic_order": "none"}, "notes_on_the_results": {"notes": ["Within 1.5 eV of the Fermi level the density of states, per eV and atom and averaged over about 0.1 eV, is highest (0.53) at −0.65 eV. Within 1.5 eV of the Fermi level it is lowest (0.25) at +1.30 eV."]}, "run_times": {"this_property": ["Our DFT code, r²SCAN single point with density of states, 2 runs (5 atoms, 9×9×9 k-mesh, 17×17×17 k-mesh for the density of states): 39 s each on 4 vCPUs (Intel Xeon).", "Of these, the runs added for the analysis of the shells (methods run: r²SCAN) used 2.6 vCPU-minutes.", "Of these, the runs added for the analysis of the Fermi level (methods run: r²SCAN) used 2.6 vCPU-minutes.", "A calculation may also rest on runs that weren't added for it."]}}